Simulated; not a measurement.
{"film": "amorphous In₂O₃", "defect": "none", "method": "Plane-wave PAW DFT in VASP 6.6.1, with the potentials In_d, Ga_d_GW, Zn, O and H, at 450 eV, in a periodic amorphous cell of about 72 metal atoms, made self-consistent at the one k-point (¼, ¼, ¼). Each run begins with a rough one in PBEsol, which in a charged cell gives a BRMIX warning, as it starts from neutral atoms. Every run is a single point at a structure that r²SCAN relaxed in our DFT code, in a cell that a learned potential had quenched. The O K edge is the absorption of X-rays by one O's 1s electron, in the dipole approximation, as the mean of three polarisations. The cell is made self-consistent, without spin, with a whole 1s electron or half of one taken from that O and from the cell, in the meta-GGA r²SCAN or LAK. With that density held, the empty levels are found at four special k-points. A line's energy is its level, plus the cost in total energy of the whole hole in the same functional, plus one constant for each method, which puts crystalline ZnO's highest peak at 537.6 eV, the median of seven published spectra, which span 1.1 eV. Lines are Gaussians, 1 eV wide at half height, and there are no vibrations or excitations of a second electron. Everything is for 528 to 548 eV. The edge is where the cross-section first reaches 0.25 Mb, the mean energy is weighted by it, and a peak is a maximum that stands out by 3% of the highest. An initial-state shift is the depth of r²SCAN's 1s level with no hole, less the mean in the perfect cell. The O were drawn at random. In, Ga and Zn count as bonded to O within 2.65, 2.35 and 2.5 Å, and to H within 2.45, 2.2 and 2.25, and H to O within 1.3.", "film's_making": "The film is modelled by 7 cubic, periodic and stoichiometric cells of 180 atoms, with no surface and no hydrogen of their own. A learned potential cooled each from a melt, at 30 K/ps from 1,900 to 700 K, at no pressure. Most compositions were cooled more slowly, but those like this one then tend to crystallise. 5 more of this film's cells were dropped for beginning to crystallise. r²SCAN relaxed the cells to zero pressure, though a cube keeps a shear stress of about 1 GPa, and aged them: it put a vacancy (neutral, and +2) or a proton at each O, or a hydride beside each metal atom, relaxed, undid that and relaxed again, and kept any form that was over 0.04 eV lower with no O–O or metal–metal bond. A wider search can still find lower ones. A sputtered or ALD film isn't made so, and its structure may differ.", "known_errors": "At three sites in r²SCAN with a whole hole, a 3×3×3 mesh in place of the four k-points changed the cross-section by 1% on average, and moved the edge and peaks by at most 0.1 eV, though a faint peak can come or go. No larger cell was tried, and no second code has repeated a spectrum.", "lab_check": "Six measured peaks of crystalline β-Ga₂O₃, In₂O₃ and Mg(OH)₂ were compared with our nearest ones. On the scale that we had fixed beforehand, from the highest peaks of ZnO and MgO, r²SCAN's with a whole hole were 1.0 eV off on average, or 30% of the peaks' spacing, which misses our bar of 15%. That matched different peaks of MgO, so after seeing the spectra we set the scale here on ZnO alone. On it the miss is 0.5 eV (15%) with a whole hole in either functional, which is no fresh test. Half a hole does as well on the oxides, but gives no separate first peak in the hydroxide. The heights weren't checked, and we found no measured spectrum of a film like these or of a defect.", "series": "O K edges: perfect cells of amorphous In₂O₃", "cell": {"name": "cell 1", "atoms": "In72 O108", "side_Å": 13.46, "film's_density_g/cm³": 6.77}, "atoms": [{"O": "atom 105", "neighbours_(and_how_many_O_each_metal_has)": "In at 2.10 Å (6 O), In at 2.12 Å (6 O), In at 2.17 Å (6 O), In at 2.21 Å (5 O)", "initial-state_shift_in_r²SCAN_eV": 0.42, "cross-section_in_Mb_at_every_0.5_eV_from_528_eV": {"r²SCAN, whole hole": "0.00 0.00 0.00 0.00 0.00 0.01 0.04 0.11 0.26 0.52 0.87 1.16 1.13 0.89 0.65 0.55 0.57 0.58 0.58 0.57 0.60 0.66 0.76 0.78 0.73 0.71 0.69 0.59 0.50 0.44 0.37 0.28 0.23 0.23 0.25 0.26 0.25 0.27 0.30 0.32 0.31"}, "peaks_in_eV_(and_Mb)": {"r²SCAN, whole hole": "533.7 (1.19), 539.3 (0.79)", "r²SCAN, half a hole": "533.9 (1.16), 540.6 (0.92)", "LAK, whole hole": "533.7 (1.14), 539.4 (0.75)"}, "edge_eV": {"r²SCAN, whole hole": 531.97, "r²SCAN, half a hole": 531.82, "LAK, whole hole": 531.94}, "mean_energy_eV": {"r²SCAN, whole hole": 538.35, "r²SCAN, half a hole": 538.54, "LAK, whole hole": 538.35}}, {"O": "atom 151", "neighbours_(and_how_many_O_each_metal_has)": "In at 2.10 Å (5 O), In at 2.25 Å (6 O), In at 2.25 Å (6 O), In at 2.30 Å (6 O)", "initial-state_shift_in_r²SCAN_eV": 0.03, "cross-section_in_Mb_at_every_0.5_eV_from_528_eV": {"r²SCAN, whole hole": "0.00 0.00 0.00 0.00 0.01 0.04 0.10 0.22 0.41 0.66 0.94 1.08 0.94 0.72 0.61 0.65 0.78 0.87 0.89 0.83 0.77 0.70 0.58 0.56 0.58 0.52 0.43 0.37 0.36 0.35 0.30 0.24 0.20 0.18 0.19 0.20 0.22 0.24 0.26 0.30 0.32"}, "peaks_in_eV_(and_Mb)": {"r²SCAN, whole hole": "533.5 (1.08), 536.9 (0.89)", "r²SCAN, half a hole": "533.4 (1.08), 536.7 (1.05)", "LAK, whole hole": "533.5 (1.04), 537.0 (0.85)"}, "edge_eV": {"r²SCAN, whole hole": 531.6, "r²SCAN, half a hole": 531.45, "LAK, whole hole": 531.61}, "mean_energy_eV": {"r²SCAN, whole hole": 537.8, "r²SCAN, half a hole": 537.97, "LAK, whole hole": 537.82}}, {"O": "atom 73", "neighbours_(and_how_many_O_each_metal_has)": "In at 2.11 Å (5 O), In at 2.22 Å (6 O), In at 2.23 Å (6 O), In at 2.26 Å (6 O)", "initial-state_shift_in_r²SCAN_eV": -0.01, "cross-section_in_Mb_at_every_0.5_eV_from_528_eV": {"r²SCAN, whole hole": "0.00 0.00 0.00 0.00 0.01 0.04 0.12 0.29 0.56 0.89 1.12 0.97 0.63 0.46 0.54 0.62 0.61 0.63 0.74 0.72 0.64 0.63 0.64 0.64 0.61 0.56 0.52 0.48 0.42 0.39 0.38 0.39 0.38 0.37 0.35 0.32 0.32 0.32 0.32 0.33 0.34"}, "peaks_in_eV_(and_Mb)": {"r²SCAN, whole hole": "533.0 (1.13), 537.2 (0.75)", "r²SCAN, half a hole": "533.0 (1.20), 536.9 (0.87)", "LAK, whole hole": "533.0 (1.08), 535.5 (0.61), 537.2 (0.72)"}, "edge_eV": {"r²SCAN, whole hole": 531.41, "r²SCAN, half a hole": 531.24, "LAK, whole hole": 531.38}, "mean_energy_eV": {"r²SCAN, whole hole": 538.33, "r²SCAN, half a hole": 538.41, "LAK, whole hole": 538.32}}, {"O": "atom 172", "neighbours_(and_how_many_O_each_metal_has)": "In at 2.08 Å (6 O), In at 2.15 Å (5 O), In at 2.16 Å (5 O), In at 2.26 Å (6 O)", "initial-state_shift_in_r²SCAN_eV": -0.15, "cross-section_in_Mb_at_every_0.5_eV_from_528_eV": {"r²SCAN, whole hole": "0.00 0.00 0.00 0.00 0.01 0.03 0.08 0.18 0.31 0.56 0.84 1.00 0.94 0.75 0.58 0.48 0.51 0.54 0.61 0.79 1.00 1.01 0.84 0.69 0.59 0.57 0.58 0.54 0.46 0.37 0.33 0.34 0.34 0.33 0.32 0.31 0.29 0.26 0.23 0.23 0.23"}, "peaks_in_eV_(and_Mb)": {"r²SCAN, whole hole": "533.6 (1.01), 538.2 (1.03)", "r²SCAN, half a hole": "533.6 (1.03), 538.3 (1.18)", "LAK, whole hole": "533.6 (0.95), 538.2 (1.00)"}, "edge_eV": {"r²SCAN, whole hole": 531.8, "r²SCAN, half a hole": 531.67, "LAK, whole hole": 531.77}, "mean_energy_eV": {"r²SCAN, whole hole": 538.38, "r²SCAN, half a hole": 538.57, "LAK, whole hole": 538.38}}, {"O": "atom 113", "neighbours_(and_how_many_O_each_metal_has)": "In at 2.11 Å (5 O), In at 2.15 Å (5 O), In at 2.27 Å (6 O), In at 2.36 Å (6 O)", "initial-state_shift_in_r²SCAN_eV": 0.12, "cross-section_in_Mb_at_every_0.5_eV_from_528_eV": {"r²SCAN, whole hole": "0.00 0.00 0.00 0.00 0.01 0.04 0.10 0.26 0.56 0.88 1.00 0.91 0.70 0.57 0.60 0.69 0.77 0.82 0.80 0.84 0.84 0.71 0.62 0.54 0.46 0.40 0.35 0.33 0.34 0.37 0.41 0.39 0.36 0.32 0.28 0.27 0.27 0.28 0.29 0.28 0.28"}, "peaks_in_eV_(and_Mb)": {"r²SCAN, whole hole": "533.0 (1.00), 537.7 (0.86), 543.1 (0.41)", "r²SCAN, half a hole": "533.2 (1.06), 537.6 (1.04), 542.9 (0.48)", "LAK, whole hole": "533.0 (0.94), 536.4 (0.80), 537.7 (0.81), 543.0 (0.39)"}, "edge_eV": {"r²SCAN, whole hole": 531.47, "r²SCAN, half a hole": 531.29, "LAK, whole hole": 531.44}, "mean_energy_eV": {"r²SCAN, whole hole": 538.02, "r²SCAN, half a hole": 538.16, "LAK, whole hole": 538.01}}, {"O": "atom 174", "neighbours_(and_how_many_O_each_metal_has)": "In at 2.08 Å (5 O), In at 2.18 Å (6 O), In at 2.20 Å (5 O)", "initial-state_shift_in_r²SCAN_eV": 0.02, "cross-section_in_Mb_at_every_0.5_eV_from_528_eV": {"r²SCAN, whole hole": "0.00 0.00 0.00 0.00 0.02 0.06 0.16 0.33 0.62 0.95 1.13 1.09 0.92 0.78 0.67 0.57 0.56 0.55 0.54 0.56 0.57 0.59 0.55 0.49 0.48 0.48 0.44 0.40 0.37 0.32 0.27 0.28 0.32 0.37 0.40 0.40 0.40 0.39 0.38 0.39 0.42"}, "peaks_in_eV_(and_Mb)": {"r²SCAN, whole hole": "533.1 (1.14), 538.5 (0.59)", "r²SCAN, half a hole": "533.5 (1.17), 538.3 (0.76), 545.5 (0.45)", "LAK, whole hole": "533.0 (1.08), 538.6 (0.56)"}, "edge_eV": {"r²SCAN, whole hole": 531.3, "r²SCAN, half a hole": 531.15, "LAK, whole hole": 531.27}, "mean_energy_eV": {"r²SCAN, whole hole": 538.12, "r²SCAN, half a hole": 538.18, "LAK, whole hole": 538.1}}, {"O": "atom 103", "neighbours_(and_how_many_O_each_metal_has)": "In at 2.08 Å (5 O), In at 2.14 Å (6 O), In at 2.18 Å (6 O), In at 2.41 Å (6 O)", "initial-state_shift_in_r²SCAN_eV": 0.79, "cross-section_in_Mb_at_every_0.5_eV_from_528_eV": {"r²SCAN, whole hole": "0.00 0.00 0.00 0.00 0.00 0.02 0.06 0.13 0.28 0.55 0.91 1.22 1.30 1.19 0.93 0.68 0.56 0.52 0.56 0.66 0.71 0.74 0.73 0.64 0.52 0.42 0.37 0.36 0.33 0.30 0.31 0.29 0.22 0.18 0.19 0.21 0.22 0.21 0.21 0.22 0.24"}, "peaks_in_eV_(and_Mb)": {"r²SCAN, whole hole": "533.9 (1.30), 538.7 (0.75)", "r²SCAN, half a hole": "534.3 (1.43), 539.0 (0.96)", "LAK, whole hole": "534.0 (1.28), 538.7 (0.70)"}, "edge_eV": {"r²SCAN, whole hole": 531.92, "r²SCAN, half a hole": 531.8, "LAK, whole hole": 531.89}, "mean_energy_eV": {"r²SCAN, whole hole": 537.64, "r²SCAN, half a hole": 537.79, "LAK, whole hole": 537.61}}, {"O": "atom 99", "neighbours_(and_how_many_O_each_metal_has)": "In at 2.14 Å (5 O), In at 2.16 Å (5 O), In at 2.18 Å (6 O), In at 2.24 Å (5 O)", "initial-state_shift_in_r²SCAN_eV": 0.32, "cross-section_in_Mb_at_every_0.5_eV_from_528_eV": {"r²SCAN, whole hole": "0.00 0.00 0.00 0.00 0.00 0.01 0.05 0.15 0.33 0.59 0.86 1.05 1.04 0.84 0.64 0.56 0.71 0.87 0.89 0.82 0.76 0.74 0.72 0.65 0.53 0.44 0.36 0.32 0.33 0.32 0.33 0.35 0.34 0.31 0.28 0.27 0.30 0.33 0.31 0.28 0.27"}, "peaks_in_eV_(and_Mb)": {"r²SCAN, whole hole": "533.7 (1.08), 536.8 (0.90), 543.6 (0.35), 546.5 (0.33)", "r²SCAN, half a hole": "533.7 (1.08), 536.6 (1.03), 543.2 (0.43), 546.1 (0.37)", "LAK, whole hole": "533.7 (1.04), 536.8 (0.86), 543.6 (0.34), 546.5 (0.32)"}, "edge_eV": {"r²SCAN, whole hole": 531.82, "r²SCAN, half a hole": 531.63, "LAK, whole hole": 531.8}, "mean_energy_eV": {"r²SCAN, whole hole": 538.16, "r²SCAN, half a hole": 538.32, "LAK, whole hole": 538.14}}], "mean_spectrum_of_those_atoms": {"cross-section_in_Mb_at_every_0.5_eV_from_528_eV": {"r²SCAN, whole hole": "0.00 0.00 0.00 0.00 0.01 0.03 0.09 0.21 0.42 0.70 0.96 1.06 0.95 0.78 0.65 0.60 0.64 0.67 0.70 0.72 0.74 0.72 0.68 0.62 0.56 0.51 0.47 0.42 0.39 0.36 0.34 0.32 0.30 0.29 0.28 0.28 0.29 0.29 0.29 0.29 0.30", "r²SCAN, half a hole": "0.00 0.00 0.00 0.01 0.03 0.07 0.14 0.26 0.43 0.69 0.96 1.07 1.02 0.90 0.76 0.72 0.75 0.79 0.83 0.87 0.90 0.90 0.86 0.80 0.74 0.67 0.61 0.55 0.49 0.45 0.41 0.38 0.35 0.34 0.33 0.33 0.33 0.32 0.32 0.32 0.33", "LAK, whole hole": "0.00 0.00 0.00 0.00 0.01 0.03 0.09 0.22 0.43 0.69 0.92 1.02 0.93 0.78 0.66 0.60 0.62 0.64 0.67 0.69 0.70 0.68 0.65 0.60 0.54 0.50 0.46 0.41 0.38 0.36 0.34 0.32 0.30 0.28 0.28 0.28 0.28 0.28 0.28 0.29 0.30"}, "peaks_in_eV_(and_Mb)": {"r²SCAN, whole hole": "533.4 (1.06), 538.0 (0.74)", "r²SCAN, half a hole": "533.5 (1.07), 538.2 (0.90)", "LAK, whole hole": "533.5 (1.02), 537.9 (0.70)"}, "edge_eV": {"r²SCAN, whole hole": 531.62, "r²SCAN, half a hole": 531.47, "LAK, whole hole": 531.59}, "mean_energy_eV": {"r²SCAN, whole hole": 538.1, "r²SCAN, half a hole": 538.25, "LAK, whole hole": 538.1}}, "run_times": ["r²SCAN ground state, with core levels and field gradients, in VASP (180 atoms): 620 s on 16 vCPUs (Intel Xeon).", "r²SCAN single point with a core hole, and its absorption at that density, in VASP, 8 runs (180 atoms): 1,440 to 3,397 s each on 16 vCPUs (AMD EPYC, Intel Xeon).", "r²SCAN single point with half a core hole, and its absorption at that density, in VASP, 8 runs (180 atoms): 1,459 to 2,711 s each on 16 vCPUs (AMD EPYC, Intel Xeon).", "LAK single point with a core hole, and its absorption at that density, in VASP, 8 runs (180 atoms): 2,032 to 2,812 s each on 16 vCPUs (AMD EPYC, Intel Xeon).", "LAK ground state, with core levels and field gradients, in VASP (180 atoms): 4,996 s on 16 vCPUs (AMD EPYC)."]}